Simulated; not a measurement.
{"formula": "Mn3Sn2", "space_group": "Pnma", "property": "pair of antisites", "of": {"defect": "Mn and Sn on each other's sites", "charge": 0}, "method": {"name": "r²SCAN supercell, relaxed in a fixed cell", "program": "dft", "known_error": "It wasn't checked against measurement; in seven tests a larger cell changed it by up to 0.34 eV, and may change it by more where the two atoms aren't neighbours or leave their sites."}, "notes": ["Two nearby atoms of unlike elements, from among Mn and Sn, were exchanged in a ferromagnetic supercell of 60 atoms that repeats every 9.4 Å, and all atoms were relaxed in the fixed cell.", "An element's sites are numbered in the order in which the structure lists them.", "The values leave out spin–orbit coupling.", "The remaining notes are on the crystal's structure and ground state.", "r²SCAN can give a metal moments that are too large, or that the real one lacks, and can choose the wrong order.", "r²SCAN's large moments on Mn made several metals' volumes over 5% too large in our tests."], "caution": "The crystal's structure or ground state is in some doubt; see the notes after the results.", "structure": {"cell": {"a": 7.609, "b": 5.597, "c": 8.669}, "sites": [["Mn", "4c", 0.0892, 0.25, 0.1209], ["Mn", "8d", 0.2339, 0.5074, 0.8691], ["Sn", "4c", 0.4019, 0.25, 0.6408], ["Sn", "4c", 0.4388, 0.25, 0.0954]], "relaxed_in": "r²SCAN", "starting_structure": "a calculated one from the Materials Project"}, "values": {"energy_to_exchange_two_nearby_atoms_eV": 1.44}, "ground_state": {"method": "r²SCAN", "program": "dft", "energy_above_hull_meV_per_atom": 0, "magnetic_order": "ferromagnetic", "kind_of_order_is_decided_in_this_method": false}, "notes_on_the_results": {"notes": ["The cheapest pair that stays exchanged is Mn2–Sn1 (2.76 Å), whose exchange takes 1.44 eV.", "The mean distance to the atoms that were nearest to each site goes from 2.86 to 2.96 Å with Sn on Mn2's site (6 Mn and 5 Sn, which end at 2.73 to 3.30 Å) and from 2.83 to 2.75 Å with Mn on Sn1's site (8 Mn and 1 Sn, which end at 2.48 to 2.86 Å).", "The exchanged atoms' moments: Mn −4.0 μB, against +3.7 on its own site. Each is counted in a sphere whose size follows the atom's shortest bond, so part of a change can come from that. It changes the crystal's net moment by −8.00 μB.", "A learned potential (PET-OMat) gave DFT its first guesses, and found no other low minimum by pushing the atoms around this pair, leaving aside any in which it goes back. Also relaxed: Mn2–Sn2 (2.85 Å), 0.11 eV higher; Mn2–Sn2 (2.89 Å), 0.12 eV higher; Mn2–Sn2 (3.03 Å), 0.30 eV higher; Mn2–Sn1 (2.91 Å), 0.37 eV higher; Mn1–Sn2 (4.98 Å), 1.03 eV higher; Mn1–Sn2 (4.92 Å), 1.06 eV higher; another Mn1–Sn2 (4.92 Å), 1.07 eV higher; Mn1–Sn2 (4.95 Å), 1.16 eV higher. Part of that comparison is only on the relaxation's coarser k-points. Mn1–Sn2 (2.71 Å), Mn1–Sn2 (2.67 Å) and another Mn1–Sn2 (4.98 Å) don't count, since on relaxing one of the two atoms goes back to its own site, or to another site of its element, or a like atom takes the site that it left. Further pairs were relaxed only with that potential, which can't rule out Mn1–Sn1 (2.68 Å) and Mn1–Sn1 (2.80 Å).", "The remaining notes are on the crystal's structure and ground state.", "Learned potentials relaxed some other structures of this formula and put them higher, and DFT didn't calculate them, so one may still be lower.", "The magnetic order is undecided, since the lowest states are too close to rank with confidence."]}, "run_times": {"this_property": ["The learned potential PET-OMat, relaxations of a supercell with an antisite pair, 2 runs (60 atoms): 30 s (9 defect positions) and 37 s (5 defect positions) on 16 vCPUs.", "r²SCAN relaxation in a fixed cell, 23 runs (60 atoms, 18 k-points, spin-polarised): from 3.3 min (4 steps) to 14 min (22 steps) on 16 vCPUs, summing to 1.9 h.", "r²SCAN single point, 13 runs (spin-polarised): from 2.2 min (60 atoms, 18 k-points) to 4.6 min (20 atoms, 420 k-points) on 16 vCPUs (AMD EPYC), summing to 36 min.", "r²SCAN single point (20 atoms, 54 k-points, spin-polarised): 53 s on 4 vCPUs (AMD EPYC).", "r²SCAN single point, 7 runs (60 atoms, 140 k-points, spin-polarised): 6.4 to 11 min each on 32 vCPUs (AMD EPYC), summing to 56 min.", "Together these used 70 vCPU-hours.", "Its runs, timed or not, include those on the perfect crystal."]}}